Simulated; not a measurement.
{"formula": "Zr3Zn4Ga2", "space_group": "C2/m", "property": "plasma frequency and Fermi velocity", "method": {"name": "r²SCAN", "program": "The DFT code and BoltzTraP2 26.3.1", "known_error": "In our tests on 28 metals, its plasma frequencies missed the measured ones by 13% in the median and were mostly too high, most of all in the magnets Fe and FeSn, at 1.7 and 2.6 times the measured."}, "notes": ["BoltzTraP2 interpolated the bands from 988 irreducible k-points. The sums over the Fermi surface are at 300 K, without spin–orbit coupling. The plasma frequency is Drude's, unscreened. All electrons are taken to have one mean free path λ, which isn't calculated. Correlations that make electrons heavier are left out."], "values": {"plasma_frequency_eV": 3.65, "rms_fermi_velocity_1e5_m_per_s": 4.76, "resistivity_times_mean_free_path_1e-16_ohm_m2": 18.2, "lowest_plasma_frequency_eV": 2.95, "highest_plasma_frequency_eV": 4.63, "resistivity_times_mean_free_path_along_best_axis_1e-16_ohm_m2": 12.7, "resistivity_times_mean_free_path_along_worst_axis_1e-16_ohm_m2": 24.4}, "structure": {"cell": {"a": 9.841, "b": 4.263, "c": 8.065, "beta": 114.91}, "sites": [["Zr", "2a", 0, 0, 0], ["Zr", "4i", 0.3319, 0, 0.3343], ["Zn", "4i", 0.0504, 0, 0.3859], ["Zn", "4i", 0.2751, 0, 0.9446], ["Ga", "4i", 0.3905, 0, 0.7246]], "relaxed_in": "r²SCAN", "starting_structure": "a calculated one from the Alexandria database"}, "ground_state": {"method": "r²SCAN", "program": "dft", "energy_above_hull_meV_per_atom": 0, "magnetic_order": "none"}, "notes_on_the_results": {"notes": ["The plasma frequency is 4.63 eV at 20° from the normal to the bc plane, 3.15 at 20° from c and 2.95 along b, with a root mean square of 3.65. On their own k-mesh, these sums have 0.38 states per eV and atom at the Fermi level.", "The resistivity times λ is 12.7 × 10⁻¹⁶ Ω m² at 18° from the normal to the bc plane, 22.1 at 18° from c and 24.4 along b, with a harmonic mean of 18.2."]}, "run_times": {"this_property": ["r²SCAN single point with band energies, 5 runs (9 atoms, 288 k-points): from 8 s (bands at 134 k-points) to 20 s (bands at 988 k-points) on 16 vCPUs (AMD EPYC), summing to 69 s.", "BoltzTraP2, band interpolation and Boltzmann transport, 3 runs (9 atoms, 6 bands): from 3 s (134 irreducible k-points) to 6 s (988 irreducible k-points) on 4 vCPUs (Intel Xeon), summing to 13 s.", "Together these used 19 vCPU-minutes."]}}